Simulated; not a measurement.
{"material": "amorphous Ni₅₆B₂₃Mo₂₁", "nominal_atomic_percent": {"B": 23.0, "Mo": 21.0, "Ni": 56.0}, "how_its_cells_were_made": "The learned potential PET-MAD-S 1.6 cooled 6 melts of about 100 atoms (starting temperature 2900 to 3300 K) at 79 to 91 K/ps, with its pressure corrected to DFT's, to 45% of their starting temperature, and then to 300 K in a few ps. VASP, in r²SCAN at one k-point, without spin, then relaxed each glass's atoms and volume at 0 K. So fast a quench leaves more disorder than a real glass has, and the composition may really crystallise or unmix.", "cell": "Number 6 of 6. One cell's values scatter about the glass's.", "atoms_in_the_cell": {"B": 24, "Mo": 22, "Ni": 58}, "structure": {"method": "A learned potential's quench, relaxed in r²SCAN by VASP.", "cubic_cell_side_angstrom": 10.321, "positions_angstrom": {"B": [[3.53, 8.71, 9.0], [8.88, 1.89, 10.09], [2.33, 7.35, 9.05], [8.82, 2.96, 2.54], [1.71, 9.78, 6.7], [2.54, 8.88, 2.4], [3.91, 3.91, 2.46], [6.54, 7.68, 8.97], [9.83, 8.76, 8.68], [8.6, 0.12, 0.93], [4.5, 6.99, 6.53], [9.8, 7.34, 1.58], [4.82, 0.78, 6.38], [6.79, 3.88, 0.8], [7.72, 0.66, 7.5], [1.75, 6.14, 3.8], [0.94, 6.61, 5.7], [1.45, 0.71, 0.33], [6.03, 1.05, 2.61], [5.86, 4.5, 8.02], [0.71, 3.88, 0.63], [6.87, 6.49, 2.41], [6.63, 8.13, 4.85], [4.89, 8.9, 1.39]], "Mo": [[4.05, 3.1, 8.45], [2.13, 4.32, 7.15], [8.34, 8.35, 0.03], [1.78, 2.63, 5.11], [2.76, 2.6, 0.87], [0.87, 2.47, 9.18], [4.54, 6.39, 8.73], [3.37, 7.36, 0.69], [1.74, 0.64, 2.94], [6.57, 2.42, 6.49], [7.22, 5.54, 9.46], [6.73, 2.84, 9.25], [1.77, 8.64, 4.5], [2.16, 5.11, 9.72], [10.2, 5.05, 2.32], [4.65, 4.53, 0.25], [6.82, 6.58, 6.87], [0.29, 9.41, 1.58], [5.86, 4.01, 4.57], [9.93, 4.7, 8.75], [4.52, 8.86, 5.14], [8.47, 4.09, 4.9]], "Ni": [[3.46, 7.22, 3.29], [4.58, 4.91, 6.55], [8.35, 8.19, 5.66], [9.98, 2.34, 4.01], [8.55, 1.06, 5.6], [5.53, 0.78, 8.27], [9.76, 9.35, 4.17], [0.02, 1.98, 1.34], [10.17, 3.21, 6.57], [3.51, 10.15, 7.45], [7.75, 8.99, 7.92], [7.88, 4.34, 7.3], [3.13, 1.03, 9.34], [7.4, 2.15, 3.75], [0.62, 0.52, 5.42], [4.03, 2.67, 5.93], [3.05, 0.51, 5.18], [5.98, 7.17, 0.68], [8.93, 0.59, 2.79], [5.75, 8.02, 2.97], [5.14, 1.33, 0.42], [3.06, 9.88, 0.77], [7.52, 1.87, 1.3], [2.6, 5.24, 1.9], [3.62, 2.21, 3.38], [10.06, 6.97, 4.07], [5.37, 1.22, 4.52], [7.44, 4.49, 2.58], [0.25, 8.36, 6.57], [9.01, 7.01, 8.25], [2.86, 6.35, 5.52], [1.53, 9.37, 8.79], [1.32, 7.2, 2.17], [7.51, 0.42, 9.56], [8.25, 8.15, 2.68], [3.23, 4.49, 4.25], [1.04, 6.49, 7.79], [5.61, 2.99, 2.22], [6.67, 9.84, 1.52], [4.32, 10.14, 2.84], [5.1, 5.56, 2.5], [8.82, 2.16, 8.14], [2.8, 7.98, 7.14], [0.69, 4.76, 4.76], [5.27, 8.57, 7.58], [5.28, 9.24, 9.84], [9.47, 5.88, 6.26], [6.57, 10.07, 6.16], [1.86, 1.52, 7.23], [1.51, 3.34, 2.81], [8.84, 3.79, 0.54], [7.06, 9.92, 3.91], [8.32, 6.15, 1.19], [7.65, 6.3, 4.23], [9.78, 0.09, 7.45], [5.29, 6.47, 4.78], [9.99, 0.22, 9.79], [0.49, 7.33, 10.07]]}}, "density": {"method": "The volume that VASP's r²SCAN gave after the learned potential's quench.", "known_error": "Against 31 measured amorphous metals it was 3% high on average, and its root-mean-square error in a change was 9%.", "g_per_cm3": 8.72}, "resistivity": {"method": "Calculated by the Kubo–Greenwood formula, in r²SCAN without spin, by our plane-wave PAW DFT code, at 500 eV on a shifted 3×3×3 mesh. The formula's delta function is broadened to a half-width of 0.1 eV at 1/e of its height. The conductivity is averaged over the axes. The structure is VASP's relaxed one, with no thermal motion, so the temperature enters only by the Fermi function. Spin–orbit coupling, localisation beyond the cell, and a real sample's impurities, voids and surfaces are left out.", "known_error": "It narrowly missed our bar on 93 measured amorphous metals with under 40% of Mn, Fe and Co. It was about 10% low on average, and the root-mean-square error of the logarithm was 26% (32% among films), against 53% for one constant. By a split made afterwards, the 71 that are based on transition metals give 21% against 28%, with 83% of clearly different pairs in the right order, where our bar is 85%. All ten that measure over 300 µΩ cm came out at 0.4 to 0.7 of that. Only one of the 93 held nitrogen, and none was a boride or phosphide of an early transition metal.", "at_300_k_microohm_cm": 150.0, "at_other_broadenings_microohm_cm": {"0.05 eV": 157.0, "0.2 eV": 145.0, "0.4 eV": 141.0}, "notes_on_the_results": {"cautions": ["Among the checked alloys that were calculated at 100 to 200 µΩ cm, one constant did as well as this method (22%), so a small difference from another such alloy may not be real."]}}, "density_of_states": {"method": "Our sums over the same levels, in r²SCAN without spin, by our plane-wave PAW DFT code, each broadened by exp(−x²/s²) with s = 0.15 eV, and counting both spins.", "known_error": "It wasn't checked against measurements. A measured Sommerfeld coefficient is larger than the bare one, by the electrons' coupling to vibrations and spins.", "at_the_fermi_level_per_ev_and_atom": 0.69}, "run_times": ["r²SCAN ground state and Kubo–Greenwood sums in our DFT code (104 atoms): 187 s on 16 vCPUs (AMD EPYC)."]}